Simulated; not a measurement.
{"formula": "BaYNiSe3", "space_group": "Cmcm", "property": "relaxed structure and formation energy", "method": {"name": "r²SCAN+rVV10", "program": "dft"}, "notes": ["A learned potential took the relaxation's first steps, and DFT finished it. No distortion of lower symmetry was looked for, except any that an order of spins or orbitals brings, so the crystal may be unstable against one.", "The hull is built from a list of measured and predicted phases of these elements, in the same method. Most of those were relaxed by a learned potential and then loosely by DFT, which in a few left the potential's cell as it was.", "In our tests the cohesive energies of 22 transition metals missed by 0.4 eV per atom on average, and a compound carries its elements' errors in proportion.", "The states at the Fermi level are averaged over about 0.1 eV.", "A label such as Se1 counts that element's sites, in the structure's order.", "Our list of phases has no other structure of this formula, so none was compared.", "Without a U, r²SCAN+rVV10 can turn an insulating sulfide or selenide with moments into a metal, as r²SCAN did GaV₄S₈ in our tests, though most such metals had no gap in HSE06 either.", "r²SCAN+rVV10 can give a metal moments that are too large, or that the real one lacks, and can choose the wrong order."], "caution": "Some of these results are doubtful; see the notes after them.", "structure": {"cell": {"a": 4.133, "b": 13.879, "c": 10.553}, "sites": [["Ba", "4c", 0, 0.2547, 0.25], ["Y", "4a", 0, 0, 0], ["Ni", "4c", 0, 0.5296, 0.25], ["Se", "4c", 0, 0.9333, 0.25], ["Se", "8f", 0, 0.3656, 0.5647]], "relaxed_in": "r²SCAN+rVV10", "before_relaxation": {"source": "a calculated one from the Alexandria database", "space_group": "Cmcm", "cell": {"a": 4.133, "b": 14.15, "c": 10.651}, "sites": [["Ba", "4c", 0, 0.2541, 0.25], ["Y", "4a", 0, 0, 0], ["Ni", "4c", 0, 0.5271, 0.25], ["Se", "4c", 0, 0.9329, 0.25], ["Se", "8f", 0, 0.367, 0.5669]]}}, "values": {"formation_energy_eV_per_atom": -1.766, "energy_above_hull_meV_per_atom": 50, "cohesive_energy_eV_per_atom": 5.03, "band_gap_eV": 0.0, "states_at_fermi_level_per_eV_per_atom": 0.22, "unenhanced_sommerfeld_coefficient_mJ_per_K2_per_mol_of_atoms": 0.52, "density_g_per_cm3": 5.73, "volume_Å3_per_atom": 25.22, "magnetic_order": "antiferromagnetic", "kind_of_order_is_decided_in_this_method": false, "net_moment_μB_per_formula_unit": 0.0, "dimensions_of_bonding": 3, "is_polar": false, "nearest_neighbours_Å": {"Ni–Se": 2.44, "Y–Se": 2.8, "Ba–Se": 3.23}, "neighbours": {"Ba": "8 Se (2 at 3.23, 4 at 3.30 and 2 at 3.66 Å)", "Y": "6 Se (2 at 2.80 and 4 at 2.87 Å) [YSe₆ octahedron]", "Ni": "4 Se (2 at 2.44 and 2 at 2.46 Å) [NiSe₄ tetrahedron, angles 107 to 114°]", "Se1": "2 Ni at 2.46 Å (114° apart), 2 Y at 2.80 Å and 2 Ba at 3.23 Å", "Se2": "1 Ni at 2.44 Å, 2 Y at 2.87 Å and 3 Ba (2 at 3.30 and 1 at 3.66 Å)"}, "shortest_distances_of_other_pairs_Å": {"Y–Ni": 3.38, "Ba–Ni": 3.75}, "lowest_mixture_of_other_formulas": [{"formula": "BaY2Se4", "space_group": "Pnma", "share_of_atoms": 0.583, "formation_energy_eV_per_atom": -2.323, "structure_is_from": "the Materials Project"}, {"formula": "Ni3Se2", "space_group": "R32", "share_of_atoms": 0.208, "formation_energy_eV_per_atom": -0.295, "structure_is_from": "the Materials Project"}, {"formula": "BaSe", "space_group": "Fm-3m", "share_of_atoms": 0.167, "formation_energy_eV_per_atom": -2.395, "structure_is_from": "the Materials Project"}, {"formula": "Ni", "share_of_atoms": 0.042}], "energy_above_that_mixture_meV_per_atom": 50}, "notes_on_the_results": {"notes": ["Through its 8 Se, Ba shares faces with 2 Ba, edges with 4 Ba, 6 Y and 3 Ni, and corners with 4 Y and 4 Ni. Through its 6 Se, Y shares edges with 6 Ba, 2 Y and 4 Ni, and corners with 4 Ba and 2 Y (Y–Se–Y 141°). Through its 4 Se, Ni shares edges with 3 Ba and 4 Y, and corners with 4 Ba and 2 Ni (Ni–Se–Ni 114°).", "The formation energy is relative to bcc Ba, hcp Y (ferromagnetic in r²SCAN+rVV10, unlike the real metal; the moments lower that metal by about 40 meV per Y atom), ferromagnetic fcc Ni and trigonal Se.", "The magnetic order is undecided, since the lowest states are too close to rank with confidence.", "In its magnetic order, a distortion strains the crystal by up to 0.9% and shifts atoms by up to 0.07 Å, which is averaged out in the structure that is given. Before that averaging, Ni has 4 Se (1 at 2.42, 1 at 2.45 and 2 at 2.46 Å).", "It has no gap, as the valence and conduction bands overlap, by at least 0.66 eV."], "on_the_method": {"known_error": "On compounds with a large volume per atom in our tests, it missed measured formation enthalpies by 0.06 eV per atom and volumes by 1.7% on average. Its competing phases and elements may have used any of our builds. Put on one zero, their energies agreed within 0.13 meV per atom in nine of ten, but about one magnetic run in fifty ended in another state."}}, "run_times": {"relaxation_and_ground_state": ["The learned potential PET-OMat, first guess at the structure, which DFT may not use (12 atoms): 11 s on 4 vCPUs (AMD EPYC).", "r²SCAN+rVV10 single point, 2 runs (12 atoms): 13 s (120 k-points, light settings) and 23 s (48 k-points, spin-polarised) on 4 vCPUs (AMD EPYC).", "r²SCAN+rVV10 single point, 19 runs (spin-polarised): from 7 s (12 atoms, 120 k-points, light settings) to 89 s (24 atoms, 90 k-points, light settings) on 16 vCPUs, summing to 9.7 min.", "r²SCAN+rVV10 relaxation, 4 runs (spin-polarised): from 21 s (12 atoms, 144 k-points, 4 steps) to 1.7 min (24 atoms, 96 k-points, 6 steps) on 16 vCPUs (AMD EPYC), summing to 4.7 min.", "r²SCAN+rVV10 single point with band energies, 2 runs (24 atoms, 160 k-points, spin-polarised): 81 s (bands at 12 k-points) and 2.8 min (bands at 114 k-points) on 16 vCPUs (AMD EPYC).", "Together these used 5.0 vCPU-hours."]}}